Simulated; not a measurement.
{"formula": "NiGa2Cl8", "space_group": "C2/c", "property": "phonon spectrum", "method": {"name": "harmonic phonons by finite displacements in r²SCAN+U+rVV10", "program": "The DFT code for the forces and phonopy 4.13 for the interpolation, with our own scripts for the force constants and sums", "known_error": "In our tests of r²SCAN on magnetic insulators, mostly with a U, the highest optical frequency at Γ, without any longitudinal shift, was typically 1% from the measured one and at worst 35% (17 crystals), and the entropy, which lacks the spins' part, up to 22% too low (4)."}, "notes": ["The force constants are from frozen waves at 6 distinct wavevectors, on a superlattice that is at least 14 Å across.", "The LO–TO splitting is from Born charges and ε∞ found by perturbation theory with PBEsol+U, on the crystal as relaxed in PBEsol+U, with a U of 6.2 eV on Ni, so the longitudinal modes and the highest frequency are less sure than the rest.", "The optical frequencies at Γ are without the shift of the longitudinal modes.", "The sums over the modes are given whether or not the crystal survives to each temperature, and leave out anharmonicity, thermal expansion and the spins' part.", "An instability between the calculated wavevectors could be missed, as could a weak one to a uniform strain.", "The Debye temperature is that of a Debye spectrum with the same mean frequency, and can lie far from the usual one, which rests on the sound waves.", "The dispersion's lines are in the reciprocal axes of the conventional cell, and run from Γ up to the wave that doubles the primitive cell. A point with * is interpolated, which is least sure for the lowest branches, and can make a real mode imaginary. At ζ = 0 the longitudinal modes have their shift for that direction.", "Wavevectors q are in the reciprocal axes of the conventional cell.", "The remaining notes are on the crystal's structure and ground state.", "In our tests on five chlorides and bromides, the gap in r²SCAN with a U was up to 1.5 eV too narrow.", "r²SCAN+U+rVV10 can choose the wrong magnetic order, or give one to a crystal that really has none."], "caution": "The crystal's structure or ground state is in some doubt; see the notes after the results.", "values": {"has_imaginary_modes": false, "highest_frequency_cm-1": 435, "optical_frequencies_at_gamma_cm-1": [55, 56, 57, 62, 62, 64, 70, 79, 80, 84, 84, 85, 88, 96, 97, 101, 104, 106, 110, 113, 115, 118, 118, 120, 134, 134, 137, 138, 141, 144, 149, 162, 163, 168, 177, 183, 185, 189, 191, 221, 221, 225, 230, 238, 239, 240, 241, 328, 335, 335, 336, 344, 344, 344, 345, 360, 366, 366, 384, 413, 418, 418, 418], "highest_longitudinal_frequency_at_gamma_cm-1": 435, "frequencies_at_zone_boundary_cm-1": {"q = (1, 0, 0)": [22, 33, 46, 48, 51, 54, 58, 61, 69, 72, 79, 80, 82, 86, 87, 89, 93, 94, 96, 101, 110, 110, 111, 112, 118, 118, 120, 134, 135, 135, 136, 145, 147, 148, 163, 166, 168, 177, 183, 183, 185, 192, 220, 221, 226, 232, 240, 241, 242, 245, 328, 334, 336, 338, 341, 343, 345, 351, 361, 364, 366, 393, 416, 417, 418, 421], "q = (1/2, 1/2, 0)": [28, 37, 43, 43, 51, 59, 60, 63, 64, 72, 73, 78, 78, 82, 87, 89, 90, 93, 95, 104, 108, 116, 117, 119, 122, 126, 127, 128, 129, 132, 139, 140, 145, 148, 165, 167, 167, 175, 180, 184, 192, 195, 217, 223, 224, 228, 238, 239, 241, 249, 327, 334, 336, 337, 343, 344, 344, 349, 359, 363, 368, 381, 415, 420, 420, 432], "q = (0, 0, 1/2)": [31, 31, 36, 36, 57, 57, 60, 60, 70, 70, 75, 75, 84, 84, 90, 90, 97, 97, 99, 99, 110, 110, 115, 115, 119, 119, 124, 124, 134, 134, 142, 142, 149, 149, 162, 162, 176, 176, 185, 185, 186, 186, 224, 224, 228, 228, 238, 238, 248, 248, 331, 331, 337, 337, 341, 341, 348, 348, 366, 366, 380, 380, 416, 416, 419, 419], "q = (1, 0, 1/2)": [32, 32, 35, 35, 58, 58, 61, 61, 69, 69, 78, 78, 84, 84, 89, 89, 92, 92, 98, 98, 108, 108, 117, 117, 119, 119, 120, 120, 134, 134, 144, 144, 151, 151, 163, 163, 172, 172, 184, 184, 188, 188, 226, 226, 229, 229, 237, 237, 242, 242, 333, 333, 337, 337, 342, 342, 348, 348, 362, 362, 380, 380, 416, 416, 421, 421], "q = (1/2, 1/2, 1/2)": [35, 38, 42, 44, 50, 55, 57, 60, 65, 68, 75, 77, 77, 82, 87, 88, 92, 92, 104, 107, 111, 111, 118, 119, 120, 123, 126, 128, 129, 131, 139, 141, 147, 149, 160, 162, 175, 177, 182, 184, 190, 190, 219, 219, 232, 232, 236, 237, 243, 245, 330, 331, 337, 340, 340, 341, 345, 348, 363, 365, 373, 374, 415, 419, 423, 430]}, "dispersion_cm-1": {"(ζ, 0, 0)": {"ζ = 0": [0, 0, 0, 55, 56, 57, 62, 62, 64, 70, 79, 80, 84, 84, 85, 88, 96, 97, 101, 104, 106, 111, 113, 115, 118, 120, 120, 134, 134, 137, 138, 142, 144, 149, 162, 163, 168, 177, 183, 186, 189, 191, 221, 222, 225, 230, 239, 240, 241, 242, 328, 335, 335, 336, 344, 344, 345, 353, 362, 366, 366, 384, 413, 418, 418, 423], "ζ = 1/2*": [15, 23, 32, 50, 56, 57, 59, 59, 67, 71, 80, 81, 82, 82, 87, 91, 93, 97, 98, 100, 108, 111, 113, 115, 117, 120, 120, 133, 136, 136, 137, 143, 145, 149, 162, 166, 167, 177, 183, 186, 186, 191, 220, 221, 226, 232, 240, 240, 242, 243, 328, 335, 335, 337, 343, 344, 344, 352, 362, 364, 366, 389, 415, 417, 418, 423], "ζ = 1": [22, 33, 46, 48, 51, 54, 58, 61, 69, 72, 79, 80, 82, 86, 87, 89, 93, 94, 96, 101, 110, 110, 111, 112, 118, 118, 120, 134, 135, 135, 136, 145, 147, 148, 163, 166, 168, 177, 183, 183, 185, 192, 220, 221, 226, 232, 240, 241, 242, 245, 328, 334, 336, 338, 341, 343, 345, 351, 361, 364, 366, 393, 416, 417, 418, 421]}, "(0, ζ, 0)": {"ζ = 0": [0, 0, 0, 55, 56, 57, 62, 62, 64, 70, 79, 80, 84, 84, 85, 88, 96, 97, 101, 104, 106, 110, 113, 115, 118, 118, 121, 134, 134, 138, 138, 141, 144, 149, 162, 164, 168, 177, 183, 185, 190, 191, 221, 225, 225, 230, 238, 239, 240, 251, 328, 335, 336, 338, 344, 344, 345, 348, 360, 366, 366, 384, 413, 417, 418, 435], "ζ = 1/2*": [32, 37, 39, 47, 50, 58, 61, 62, 66, 69, 75, 76, 81, 82, 87, 88, 90, 92, 95, 104, 108, 116, 116, 119, 121, 126, 126, 128, 129, 132, 139, 141, 144, 148, 165, 166, 167, 175, 180, 184, 192, 195, 217, 223, 224, 228, 239, 239, 240, 249, 327, 334, 335, 338, 343, 343, 345, 348, 359, 363, 368, 382, 415, 417, 422, 432], "ζ = 1": [22, 33, 46, 48, 51, 54, 58, 61, 69, 72, 79, 80, 82, 86, 87, 89, 93, 94, 96, 101, 110, 110, 111, 112, 118, 118, 120, 134, 135, 135, 136, 145, 147, 148, 163, 166, 168, 177, 183, 183, 185, 192, 220, 221, 226, 232, 240, 241, 242, 245, 328, 334, 336, 338, 341, 343, 345, 351, 361, 364, 366, 393, 416, 417, 418, 421]}, "(0, 0, ζ)": {"ζ = 0": [0, 0, 0, 55, 56, 57, 62, 62, 64, 70, 79, 80, 84, 84, 85, 88, 96, 97, 101, 106, 106, 112, 113, 115, 118, 119, 120, 134, 134, 137, 140, 144, 144, 149, 162, 163, 168, 177, 183, 187, 189, 191, 221, 224, 225, 230, 239, 240, 241, 252, 328, 335, 336, 336, 344, 344, 345, 345, 366, 366, 380, 384, 413, 418, 418, 419], "ζ = 1/4*": [16, 18, 32, 47, 49, 57, 59, 66, 71, 72, 77, 78, 81, 82, 88, 89, 96, 97, 100, 102, 108, 111, 115, 115, 116, 120, 122, 130, 133, 136, 141, 143, 145, 153, 156, 167, 170, 177, 182, 187, 187, 190, 222, 224, 226, 230, 238, 240, 244, 250, 329, 334, 335, 337, 342, 342, 347, 348, 366, 366, 379, 382, 414, 417, 419, 419], "ζ = 1/2": [31, 31, 36, 36, 57, 57, 60, 60, 70, 70, 75, 75, 84, 84, 90, 90, 97, 97, 99, 99, 110, 110, 115, 115, 119, 119, 124, 124, 134, 134, 142, 142, 149, 149, 162, 162, 176, 176, 185, 185, 186, 186, 224, 224, 228, 228, 238, 238, 248, 248, 331, 331, 337, 337, 341, 341, 348, 348, 366, 366, 380, 380, 416, 416, 419, 419]}}, "density_of_states": {"bin_width_cm-1": 25, "percent_of_modes": [1, 6, 9, 13, 12, 10, 6, 7, 3, 9, 0, 0, 0, 12, 5, 2, 5, 1]}, "mean_frequency_cm-1": 187, "mean_frequency_by_element_cm-1": {"Ni": 165, "Ga": 194, "Cl": 188}, "debye_temperature_of_the_mean_frequency_K": 359, "widest_gap_cm-1": 75, "branch_groups": [{"branches": 42, "range_cm-1": [0, 195], "kinetic_energy_percent": {"Cl": 73, "Ga": 18}}, {"branches": 8, "range_cm-1": [217, 252], "kinetic_energy_percent": {"Cl": 70, "Ni": 27}}, {"branches": 12, "range_cm-1": [327, 393], "kinetic_energy_percent": {"Cl": 77, "Ga": 22}}, {"branches": 4, "range_cm-1": [413, 435], "kinetic_energy_percent": {"Cl": 63, "Ga": 37}}], "zero_point_energy_meV_per_atom": 34.8, "vibrational_free_energy_meV_per_atom": {"50 K": 34, "100 K": 29, "200 K": 9, "298 K": -21, "600 K": -157, "1000 K": -395}, "vibrational_entropy_J_per_K_mol_atoms": {"50 K": 4.9, "100 K": 12.8, "200 K": 25.3, "298 K": 34.1, "600 K": 50.7, "1000 K": 63.3}, "isochoric_heat_capacity_J_per_K_mol_atoms": {"50 K": 8.0, "100 K": 14.9, "200 K": 20.9, "298 K": 22.9, "600 K": 24.4, "1000 K": 24.7}, "isochoric_specific_heat_at_298_K_J_per_g_K": 0.522, "mean_on_site_force_constant_N_per_m": {"Ni": 112, "Ga": 236, "Cl": 101}, "rms_displacement_along_one_axis_at_298_K_Å": {"Ni": 0.14, "Ga": 0.144, "Cl": 0.161}, "rms_displacement_along_one_axis_at_0_K_Å": {"Ni": 0.05, "Ga": 0.049, "Cl": 0.063}, "rms_displacement_by_axis_at_298_K_Å": {"Ni": {"a": 0.14, "b": 0.153, "c": 0.113}, "Ga": {"a": 0.143, "b": 0.153, "c": 0.119}, "Cl": {"a": 0.161, "b": 0.17, "c": 0.142}}}, "structure": {"cell": {"a": 16.853, "b": 7.423, "c": 11.56, "beta": 131.81}, "sites": [["Ni", "4e", 0, -0.0078, 0.25], ["Ga", "8f", 0.0881, 0.2533, 0.5358], ["Cl", "8f", 0.0735, 0.223, 0.1963], ["Cl", "8f", 0.0866, 0.248, 0.725], ["Cl", "8f", 0.1557, 0.0057, 0.5227], ["Cl", "8f", 0.1654, 0.4938, 0.5565]], "relaxed_in": "r²SCAN+U+rVV10 (U = 2.4 eV on Ni)", "starting_structure": "a calculated one from the Materials Project"}, "ground_state": {"method": "r²SCAN+U+rVV10", "program": "dft", "energy_above_hull_meV_per_atom": 0, "magnetic_order": "antiferromagnetic", "kind_of_order_is_decided_in_this_method": false}, "notes_on_the_results": {"notes": ["The zone's boundary is listed only where a wave doubles the cell. The softest mode there has 58% of its kinetic energy on Cl, 30% on Ga and 12% on Ni, and moves the atoms mostly along b.", "The forces are those of its calculated antiferromagnetic order at 0 K.", "The remaining notes are on the crystal's structure and ground state.", "The magnetic order is undecided, since the lowest states are too close to rank with confidence."]}, "run_times": {"this_property": ["r²SCAN+U+rVV10 single point, 152 runs (spin-polarised): from 14 s (22 atoms, 32 k-points) to 82 s (44 atoms, 16 k-points) on 16 vCPUs (AMD EPYC), summing to 2.0 h.", "PBEsol+U single point (22 atoms, 18 k-points, spin-polarised): 37 s on 4 vCPUs (Intel Xeon).", "PBEsol+U relaxation, 3 runs (22 atoms, spin-polarised): from 13 s (18 k-points, 2 steps) to 19 s (72 k-points, 2 steps) on 16 vCPUs (AMD EPYC), summing to 51 s.", "PBEsol+U single point with band energies, 2 runs (22 atoms, 72 k-points, spin-polarised): 44 s (bands at 47 k-points) and 55 s (bands at 57 k-points) on 16 vCPUs (AMD EPYC).", "PBEsol+U DFPT permittivity and Born charges with their ground state (22 atoms, 18 k-points, further k-points of its own for the field's response, spin-polarised): 65 s on 16 vCPUs (AMD EPYC).", "phonopy, phonon spectrum and thermal properties from given force constants (22 atoms): 8 s on 4 vCPUs (AMD EPYC).", "phonopy, phonon density of states from given force constants (22 atoms): 5 s on 4 vCPUs (AMD EPYC).", "phonopy, phonon dispersion from given force constants (22 atoms): 2 s on 4 vCPUs (AMD EPYC).", "Together these used 33 vCPU-hours."]}}